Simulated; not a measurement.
{"formula": "Ba2AuAl6Si4", "space_group": "R-3m", "property": "Bader charges", "method": {"name": "r²SCAN, with Bader's analysis of the density", "program": "our DFT code", "known_error": "In our tests on over 100 crystals, our DFT code's and VASP's mean charges of an element differed by 0.01 e in the median, and by about 0.3 e at most, in perchlorates, where our DFT code's match a calculation with all the electrons."}, "notes": ["Sites are numbered by element in the order of the structure's list, and are given only where an element's atoms differ by 0.05 e or more.", "A Bader charge is not an oxidation state: in a salt it's usually smaller, and in an alloy it also counts how the atoms share the space.", "Our own script averages the atoms' charges, and gives any maximum of the density on a bond between two like atoms of a non-metal or metalloid to those atoms.", "Electrons between the atoms, as in an electride, count as an atom's unless the density has a maximum there.", "The values leave out spin–orbit coupling."], "structure": {"cell": {"a": 4.226, "c": 57.499}, "sites": [["Ba", "6c", 0, 0, 0.4321], ["Au", "3a", 0, 0, 0], ["Al", "6c", 0, 0, 0.0458], ["Al", "6c", 0, 0, 0.183], ["Al", "6c", 0, 0, 0.318], ["Si", "6c", 0, 0, 0.1379], ["Si", "6c", 0, 0, 0.2739]], "relaxed_in": "r²SCAN", "starting_structure": "a calculated one, made by putting other elements into a structure from the Materials Project or the Crystallography Open Database and relaxing it with the learned potential PET-OMat"}, "values": {"mean_charges_e": {"Ba": 1.23, "Au": -3.71, "Al": 1.8, "Si": -2.39}, "charges_of_unlike_sites_e": {"Al1": 1.76, "Al2": 1.78, "Al3": 1.87}, "mean_basin_volumes_Å3": {"Ba": 27.8, "Au": 38.5, "Al": 8.9, "Si": 37.3}}, "ground_state": {"method": "r²SCAN", "program": "our DFT code", "energy_above_hull_meV_per_atom": 17, "magnetic_order": "none"}, "run_times": {"this_property": ["Our DFT code, r²SCAN single point with Bader charges (13 atoms, 361 k-points): 24 s on 4 vCPUs (AMD EPYC)."]}}